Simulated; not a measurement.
{"formula": "La3Pt2Ag2Ge4", "space_group": "Immm", "property": "relaxed structure and formation energy", "method": {"name": "r²SCAN", "program": "dft", "known_error": "On alloys and other crystals with few anions or none in our tests, it missed measured formation enthalpies by 0.05 eV per atom and volumes by 1.5% on average. Its competing phases and elements may have used any of our builds. Put on one zero, their energies agreed within 0.13 meV per atom in nine of ten, but about one magnetic run in fifty ended in another state."}, "notes": ["A learned potential took the relaxation's first steps, and DFT finished it. No distortion of lower symmetry was looked for, except any that an order of spins or orbitals brings, so the crystal may be unstable against one.", "The values with spin–orbit coupling rest on a further run, with no atom moved. All the others leave it out.", "The hull is built from a list of measured and predicted phases of these elements, in the same method. Most of those were relaxed by a learned potential and then loosely by DFT, which in a few left the potential's cell as it was.", "In our tests the cohesive energies of 22 transition metals missed by 0.4 eV per atom on average, and a compound carries its elements' errors in proportion.", "The states at the Fermi level are averaged over about 0.1 eV.", "A label such as La1 counts that element's sites, in the structure's order.", "The formation energy is relative to double hcp La, fcc Pt, fcc Ag and diamond Ge.", "Our list of phases has no other structure of this formula, so none was compared."], "structure": {"cell": {"a": 4.318, "b": 4.356, "c": 25.87}, "sites": [["La", "2a", 0, 0, 0], ["La", "4j", 0.5, 0, 0.3554], ["Pt", "4j", 0.5, 0, 0.0935], ["Ag", "4i", 0, 0, 0.2497], ["Ge", "4i", 0, 0, 0.4512], ["Ge", "4j", 0.5, 0, 0.1888]], "relaxed_in": "r²SCAN", "before_relaxation": {"source": "a guess, made by putting other elements into another crystal's structure, and relaxing or resizing it with learned potentials", "space_group": "Immm", "cell": {"a": 4.234, "b": 4.367, "c": 26.015}, "sites": [["La", "2a", 0, 0, 0], ["La", "4j", 0.5, 0, 0.3566], ["Pt", "4j", 0.5, 0, 0.0926], ["Ag", "4i", 0, 0, 0.2507], ["Ge", "4i", 0, 0, 0.4519], ["Ge", "4j", 0.5, 0, 0.1879]]}}, "values": {"formation_energy_eV_per_atom": -0.894, "energy_above_hull_meV_per_atom": 15, "cohesive_energy_eV_per_atom": 4.93, "band_gap_eV": 0.0, "states_at_fermi_level_per_eV_per_atom": 0.59, "unenhanced_sommerfeld_coefficient_mJ_per_K2_per_mol_of_atoms": 1.38, "density_g_per_cm3": 8.96, "volume_Å3_per_atom": 22.11, "magnetic_order": "none", "formation_energy_with_spin_orbit_eV_per_atom": -0.889, "band_gap_with_spin_orbit_eV": 0.0, "states_at_fermi_level_with_spin_orbit_per_eV_per_atom": 0.57, "dimensions_of_bonding": 3, "is_polar": false, "nearest_neighbours_Å": {"Pt–Ge": 2.47, "Ag–Ge": 2.67, "La–Pt": 3.24, "La–Ge": 3.27}, "neighbours": {"La1": "4 Pt at 3.24 Å and 8 Ge at 3.32 Å", "La2": "6 Ge (4 at 3.27 and 2 at 3.29 Å), 4 Pt at 3.34 Å and 4 Ag at 3.48 Å", "Pt": "3 Ge at 2.47 Å and 6 La (2 at 3.24 and 4 at 3.34 Å)", "Ag": "4 Ge (2 at 2.67 and 2 at 2.70 Å), 4 Ag at 3.07 Å and 4 La at 3.48 Å", "Ge1": "2 Pt at 2.47 Å, 1 Ge at 2.53 Å and 6 La (2 at 3.29 and 4 at 3.32 Å)", "Ge2": "1 Pt at 2.47 Å, 4 Ag (2 at 2.67 and 2 at 2.70 Å) and 4 La at 3.27 Å"}, "lowest_mixture_of_other_formulas": [{"formula": "La3Pt2Ge4", "space_group": "C2/m", "share_of_atoms": 0.818, "formation_energy_eV_per_atom": -1.111, "structure_is_by_analogy": true}, {"formula": "Ag", "share_of_atoms": 0.182}], "energy_above_that_mixture_meV_per_atom": 15}, "notes_on_the_results": {"notes": ["The relaxed crystal is itself among the listed phases, one built by analogy with a form of La₃Rh₂Pt₂Ge₄.", "No lower state came from starting with parallel or opposed spins."]}, "run_times": {"relaxation_and_ground_state": ["The learned potential PET-MAD, first guess at the structure, which DFT may not use (11 atoms): 10 s on 4 vCPUs (AMD EPYC).", "r²SCAN single point, 7 runs (11 atoms): from 13 s (128 k-points, light settings) to 22 s (128 k-points, spin-polarised, light settings) on 4 vCPUs (AMD EPYC), summing to 2.1 min.", "r²SCAN single point, 5 runs: from 12 s (11 atoms, 400 k-points) to 28 s (22 atoms, 100 k-points, spin-polarised, light settings) on 16 vCPUs (AMD EPYC), summing to 1.8 min.", "r²SCAN relaxation, 2 runs (11 atoms): 14 s (144 k-points, 6 steps) and 21 s (400 k-points, 4 steps) on 16 vCPUs (AMD EPYC).", "r²SCAN single point with band energies (11 atoms, 200 k-points, bands at 171 k-points): 18 s on 16 vCPUs (AMD EPYC).", "r²SCAN single point with density of states (11 atoms, 147 k-points, 1,176-point k-mesh for the density of states): 15 s on 16 vCPUs (AMD EPYC).", "r²SCAN+SOC single point with density of states (11 atoms, 147 k-points, 1,176-point k-mesh for the density of states): 53 s on 16 vCPUs (AMD EPYC).", "Together these used 71 vCPU-minutes."]}}